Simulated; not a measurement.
{"formula": "La4CoCl5", "space_group": "C2/m", "property": "Bader charges", "method": {"name": "r²SCAN+rVV10, with Bader's analysis of the density", "program": "our DFT code", "known_error": "In our tests on over 100 crystals, our DFT code's and VASP's mean charges of an element differed by 0.01 e in the median, and by about 0.3 e at most, in perchlorates, where our DFT code's match a calculation with all the electrons."}, "notes": ["Sites are numbered by element in the order of the structure's list, and are given only where an element's atoms differ by 0.05 e or more.", "A Bader charge is not an oxidation state: in a salt it's usually smaller, and in an alloy it also counts how the atoms share the space.", "Our own script averages the atoms' charges, and gives any maximum of the density on a bond between two like atoms of a non-metal or metalloid to those atoms."], "caution": "The crystal's structure or ground state is in some doubt; see the notes after the results.", "structure": {"cell": {"a": 17.016, "b": 4.635, "c": 7.814, "beta": 123.44}, "sites": [["La", "4i", 0.147, 0, 0.0419], ["La", "4i", 0.4358, 0, 0.6834], ["Co", "2a", 0, 0, 0], ["Cl", "2c", 0, 0, 0.5], ["Cl", "4i", 0.2609, 0, 0.6676], ["Cl", "4i", 0.3597, 0, 0.1963]], "relaxed_in": "r²SCAN+rVV10", "starting_structure": "a calculated one from the Alexandria database"}, "values": {"mean_charges_e": {"La": 1.49, "Co": -1.91, "Cl": -0.81}, "charges_of_unlike_sites_e": {"La1": 1.36, "La2": 1.62}, "mean_basin_volumes_Å3": {"La": 24.2, "Co": 27.9, "Cl": 26.5}}, "ground_state": {"method": "r²SCAN+rVV10", "program": "our DFT code", "energy_above_hull_meV_per_atom": 22, "magnetic_order": "none"}, "notes_on_the_results": {"notes": ["The remaining notes are on the crystal's structure and ground state.", "The crystal's relaxation moved far from the starting structure.", "In r²SCAN+rVV10, a gap as narrow as this crystal's is often half the real one, or less."]}, "run_times": {"this_property": ["Our DFT code, r²SCAN+rVV10 single point with Bader charges (10 atoms, 160 k-points): 22 s on 16 vCPUs (Intel Xeon)."]}}